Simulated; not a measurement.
{"formula": "CaMg3SiN4", "space_group": "I4_1/a", "property": "point defect", "of": {"defect": "Ca on Mg's site", "site": ["Mg", "16f", 0.0067, 0.3841, 0.3221]}, "method": {"name": "HSE06 supercell at one k-point, with the atoms held where r²SCAN left them after a search in PBEsol, and corrected for its size", "program": "VASP 6.6.1, with our DFT code for the band gap and the permittivities, and pydefect 0.10.1 for the correction", "known_error": "This sort of defect wasn't checked systematically, but donors' levels deeper than 0.1 eV were 0.3 eV from measured ones on average, and anion vacancies' 0.5 eV; it binds localised holes less deeply than our study in r²SCAN, by up to 2 eV in the widest gaps."}, "notes": ["An electron that might trap itself beside it wasn't sought.", "The remaining notes are on the crystal's structure and ground state.", "The gap in r²SCAN is typically 20 to 30% too narrow, by our tests."], "caution": "Some of these results are doubtful; see the notes after them.", "values": {"stable_charges": null, "transition_levels": null}, "structure": {"origin_choice": 2, "cell": {"a": 11.376, "c": 13.413}, "sites": [["Ca", "16f", 0.2255, 0.0148, 0.4037], ["Mg", "16f", 0.0067, 0.3841, 0.3221], ["Mg", "16f", 0.0155, 0.0886, 0.0605], ["Mg", "16f", 0.0294, 0.094, 0.5612], ["Si", "16f", 0.0399, 0.0693, 0.8032], ["N", "16f", 0.0398, 0.3992, 0.9137], ["N", "16f", 0.0539, 0.4289, 0.699], ["N", "16f", 0.0877, 0.4226, 0.1843], ["N", "16f", 0.0992, 0.42, 0.4537]], "relaxed_in": "r²SCAN", "starting_structure": "a measured one from the Crystallography Open Database"}, "ground_state": {"method": "r²SCAN", "program": "our DFT code", "energy_above_hull_meV_per_atom": 0, "magnetic_order": "none"}, "notes_on_the_results": {"notes": ["Charges from +2 to −2 were calculated, in a supercell of 72 atoms whose images lie 10.5 Å apart. There, at one mean-value k-point, away from Γ, VASP relaxed 20 defect structures with PBEsol, and then, with r²SCAN, the best at each charge that the defect held. A relaxation stops, often at its first step in the second functional, once it is predicted to gain under 4 meV more in the first or 8 meV in the second, and that gain is counted. One that runs out of steps may have up to 50 meV left. The size correction (after Kumagai and Oba) uses a static permittivity of 12.6 to 15.0 by axis. Of three sites it is on the one that is lowest at a charge of 0, by 0.02 and 0.20 eV in PBEsol. Its other charges were started only there, and on another site its levels may differ.", "VASP then ran HSE06 on four of the defect's structures and on the perfect cell, with the atoms held. Those are the states that were stable in r²SCAN or might become so, and the hybrid hasn't tested any other charge. The valence-band top is the perfect cell's highest level, moved by r²SCAN's step from its k-point to the true top, and the gap of 3.7 eV is HSE06's by our DFT code.", "Its levels in HSE06 aren't settled, since the study in r²SCAN, with self-interaction taken out, traps a hole on it, and the hybrid binds it less than that study does, and by under 0.6 eV if at all, on a structure from that study.", "Counting from the valence-band top, the study from r²SCAN's energies, in the same gap, has (+1/0) at 0.46 eV. That study's energy at a charge of +1 isn't plain r²SCAN's, whose self-interaction tends to spread a carrier. The trapped hole's energy is taken from its orbital, as calculated in the same structure without that carrier.", "These further numbers aren't settled. By HSE06's own states, at +1, 0, −1 and −2, (+1/0) lies 0.11 eV above the valence-band top. The energy of so spread a hole depends on the cell. At its one k-point, the perfect crystal's highest filled level lies 0.05 eV below the valence-band top, and the hole gains up to 0.15 eV by exchange with itself."]}, "run_times": {"this_property": ["Our DFT code, r²SCAN single point (72 atoms, 16 k-points): 9 s on 16 vCPUs (AMD EPYC).", "Our DFT code, HSE06 single point with band energies (72 atoms, 2×2×2 k-mesh, bands at 1 k-point): 2.9 min on 32 vCPUs (AMD EPYC).", "Our DFT code, r²SCAN single point with band energies (72 atoms, 3×3×3 k-mesh, bands at 4 k-points): 15 s on 16 vCPUs (AMD EPYC).", "Our DFT code, r²SCAN DFPT Γ-point phonons, permittivity and Born charges with their ground state (72 atoms, 16 k-points, further k-points of its own for the field's response): 6.1 min on 16 vCPUs (AMD EPYC).", "pydefect, finite-size charge corrections, 26 runs: 2 to 5 s each on 4 vCPUs, summing to 65 s.", "Its runs, timed or not, include those on the perfect crystal, and the semilocal search for the defect's structures."]}}